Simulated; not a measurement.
{"formula": "BaAlSbSe4", "space_group": "P2_1/m", "property": "orbital make-up of the electronic states", "method": {"name": "r²SCAN+rVV10, with Löwdin's projections of the states", "program": "our DFT code", "known_error": "In our tests on 61 crystals, our DFT code and VASP agreed within 0.05 eV on a centre and 1 point on a share nine times in ten, but another choice of orbitals often changes a share by 10 to 60% of itself, and typically moves a centre by 0.1 eV, or by 0.3 for an early metal's d and 0.7 for a metal's p."}, "notes": ["Our DFT code projects the states on free atoms' orbitals, made orthogonal by Löwdin's method, and our own script averages over energy, so counts and shares are approximate.", "A shell's centre is the mean energy of the middle 80% of its filled states, over all its element's atoms, and its marks are the means around their 10% and 90% points. Its count includes its share of the bonds, so a formally empty shell has one too.", "Energies are from the valence-band top, and states are counted down to −17 eV. A shell may have gaps between its marks, so its centre is a mean and needn't be a level. Weight in a distant band can pull a mark far out, and the centre too.", "The shares of the highest filled and the lowest empty state are means over any states that are degenerate with them. Those within 0.3 eV can differ, since a flatter band nearby can outweigh that state.", "The rest of the states lies in shells that aren't named, such as most elements' outer s, or in no orbital, as between the atoms. Most metals' empty p shells aren't projected on, so their neighbours' counts and shares take in part of that weight.", "The empty d shell of Ba is projected on for the shares, and not for the counts.", "The d shell of Ba is wide enough to take in part of the neighbours' states, so its weight in the filled states can be too high.", "These states are calculated without spin–orbit coupling, which would split Ba 5p, Sb 5p and Se 4p.", "The remaining notes are on the crystal's structure and ground state.", "The gap in r²SCAN+rVV10 is typically 20 to 30% too narrow, by our tests."], "values": {"filled_shells": {"Ba 5p": {"electrons_per_atom": 6.0, "centre_eV": -12.79, "lower_mark_eV": -13.4, "upper_mark_eV": -12.0}, "Al 3p": {"electrons_per_atom": 1.8, "centre_eV": null, "lower_mark_eV": null, "upper_mark_eV": -1.7}, "Sb 5s": {"electrons_per_atom": 1.9, "centre_eV": -8.21, "lower_mark_eV": -13.0, "upper_mark_eV": -1.5}, "Sb 5p": {"electrons_per_atom": 2.4, "centre_eV": null, "lower_mark_eV": null, "upper_mark_eV": -1.6}, "Se 4p": {"electrons_per_atom": 4.8, "centre_eV": -2.0, "lower_mark_eV": -4.6, "upper_mark_eV": -0.5}}, "shares_within_0.3_eV_of_the_valence_band_top_percent": {"Se 4p": 89, "Sb 5s": 4, "Ba 5d": 2, "Sb 5p": 2, "Al 3p": 1, "the rest": 2}, "shares_within_0.3_eV_of_the_conduction_band_bottom_percent": {"Sb 5p": 54, "Se 4p": 22, "Ba 5d": 9, "Al 3p": 2, "the rest": 13}, "shares_of_the_highest_filled_state_percent": {"Se 4p": 97, "Ba 5d": 1, "Sb 5p": 1, "the rest": 1}, "shares_of_the_lowest_empty_state_percent": {"Sb 5p": 60, "Se 4p": 20, "Ba 5d": 8, "Al 3p": 2, "the rest": 9}}, "structure": {"cell": {"a": 6.929, "b": 7.043, "c": 8.891, "beta": 107.9}, "sites": [["Ba", "2e", 0.2433, 0.25, 0.4501], ["Al", "2e", 0.7471, 0.25, 0.817], ["Sb", "2e", 0.281, 0.25, 0.011], ["Se", "2e", 0.8963, 0.25, 0.6174], ["Se", "2e", 0.9446, 0.25, 0.09], ["Se", "4f", 0.4884, 0.0078, 0.2257]], "relaxed_in": "r²SCAN+rVV10", "starting_structure": "a calculated one from the Alexandria database"}, "ground_state": {"method": "r²SCAN+rVV10", "program": "our DFT code", "energy_above_hull_meV_per_atom": 97, "magnetic_order": "none"}, "notes_on_the_results": {"notes": ["Part of Al 3p lies far down, among the s bands, which pull its lower mark down to −13.1 eV, and can pull its centre too, which comes out at −6.18 eV, so neither is given as a value.", "Part of Sb 5p lies far down, among the s bands, which pull its lower mark down to −10.2 eV, and can pull its centre too, which comes out at −3.72 eV, so neither is given as a value.", "The highest energy at which Ba 5p holds most of the states is −12.55 eV, with no empty range between that and the next filled states."]}, "run_times": {"this_property": ["Our DFT code, r²SCAN+rVV10 single point with density of states, 2 runs (14 atoms, 48 k-points, 504-point k-mesh for the density of states): 39 to 52 s each on 16 vCPUs (AMD EPYC).", "Of these, the runs added for the analysis of the shells (methods run: r²SCAN+rVV10) used 14 vCPU-minutes.", "Of these, the runs added for the analysis of the band edges (methods run: r²SCAN+rVV10) used 10 vCPU-minutes.", "A calculation may also rest on runs that weren't added for it."]}}